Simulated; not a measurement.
{"formula": "RhS2", "space_group": "Pa-3", "property": "a calculation that gave no result", "of": {"calculation": "quasi-harmonic phonons", "settings": {"functional": "r2SCAN", "axes": false}}, "method": {"name": "quasi-harmonic phonons, for the crystal as relaxed in r²SCAN", "program": "dft"}, "notes": ["The remaining notes are on the crystal's structure and ground state.", "A real form can lie above another if it is made at high pressure or temperature. DFT can also misrank two forms, as r²SCAN puts rutile above anatase, and hcp Co above bcc."], "caution": "Some of these results are doubtful; see the notes after them.", "structure": {"cell": {"a": 5.739}, "sites": [["Rh", "4a", 0, 0, 0], ["S", "8c", 0.3926, 0.3926, 0.3926]], "relaxed_in": "r²SCAN", "starting_structure": "a calculated one from the Materials Project"}, "ground_state": {"method": "r²SCAN", "program": "dft", "energy_above_hull_meV_per_atom": 91, "magnetic_order": "antiferromagnetic", "kind_of_order_is_decided_in_this_method": false}, "notes_on_the_results": {"notes": ["The expansion isn't settled, since in at least one of its runs a moment ended 0.4 μB from its value in the relaxed crystal, because either the moments are delicate or that run settled in another magnetic state.", "The remaining notes are on the crystal's structure and ground state.", "The crystal lies 91 meV per atom above another structure of this formula, one built by analogy with a form of IrS₂, in space group Pnma.", "The magnetic order is undecided, since the lowest states are too close to rank with confidence. DFT often gives a metal weak moments that the real one lacks, so this one's may not be real.", "In its magnetic order, a distortion strains the crystal by up to 0.3%, which is averaged out in the structure that is given.", "The ground state leaves out spin–orbit coupling, which is strong on Rh, and can change or remove the moments, and with them the order and any gap."]}, "run_times": {"this_calculation": ["The learned potential PET-OMat, relaxation, and quasi-harmonic phonons in supercells (12-atom unit cell): 69 s on 4 vCPUs (AMD EPYC).", "r²SCAN single point, 23 runs (24 atoms, 180 k-points, spin-polarised): 54 s to 3.2 min each on 16 vCPUs (Intel Xeon), summing to 35 min.", "Together these used 9.3 vCPU-hours."]}}